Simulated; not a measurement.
{"formula": "Sr3Ga2SbO9", "space_group": "P-3m1", "property": "electric field gradients and quadrupole couplings", "method": {"name": "r²SCAN", "program": "dft", "known_error": "In our tests on 74 crystals, none a known magnet or with a U, 83 quadrupole couplings lay typically 10% from the measured ones, but small ones can be far off, and in four salts with nearly degenerate d orbitals Fe's Mössbauer splittings were mostly 1.6 to 3 times too large."}, "notes": ["The gradients are for atoms at rest. Vzz is the tensor's principal value of largest size. A coupling is the size of eQVzz/h, for the isotope's tabulated quadrupole moment Q (Stone, IAEA, INDC(NDS)-0833, 2021). A site's number counts its element's sites in the structure's order.", "Spin–orbit coupling is left out, which can move the gradients at and beside Sb. In our tests it moved some heavy elements' by next to nothing, and Bi's in Bi₂Se₃ by over half.", "The gradients are those of the magnetic state, whose order, uneven filling of the orbitals or slight distortion can give a site a gradient or an asymmetry that the structure's symmetry forbids. Where it makes a site's atoms differ, the largest is given. An NQR line leaves out the hyperfine field of that order, which would split it.", "The remaining notes are on the crystal's structure and ground state.", "r²SCAN can give a metal moments that are too large, or that the real one lacks, and can choose the wrong order."], "caution": "Some of these results are doubtful; see the notes after them.", "values": {"sites": {"Sr1": {"Vzz_1e21_V_per_m2": 1.25, "asymmetry": 0.0, "isotope": "87Sr", "quadrupole_coupling_size_MHz": 9.24, "highest_NQR_line_MHz": 1.54}, "Sr2": {"Vzz_1e21_V_per_m2": -0.16, "asymmetry": 0.0, "isotope": "87Sr", "quadrupole_coupling_size_MHz": 1.21, "highest_NQR_line_MHz": 0.202}, "Ga": {"Vzz_1e21_V_per_m2": -0.04}, "Sb": {"Vzz_1e21_V_per_m2": -0.3, "asymmetry": 0.0, "Vzz_axis": "along c", "isotope": "121Sb", "quadrupole_coupling_size_MHz": 3.95, "highest_NQR_line_MHz": 1.18}, "O1": {"Vzz_1e21_V_per_m2": 5.7, "asymmetry": 0.09, "isotope": "17O", "quadrupole_coupling_size_MHz": 3.53, "highest_NQR_line_MHz": 1.06}, "O2": {"Vzz_1e21_V_per_m2": 9.54, "asymmetry": 0.0, "isotope": "17O", "quadrupole_coupling_size_MHz": 5.9, "highest_NQR_line_MHz": 1.77}}}, "structure": {"cell": {"a": 5.54, "c": 6.849}, "sites": [["Sr", "1a", 0, 0, 0], ["Sr", "2d", "1/3", "2/3", 0.3247], ["Ga", "2d", "1/3", "2/3", 0.8352], ["Sb", "1b", 0, 0, 0.5], ["O", "3e", 0.5, 0, 0], ["O", "6i", 0.1665, 0.8335, 0.6665]], "relaxed_in": "r²SCAN", "starting_structure": "a calculated one from the Alexandria database"}, "ground_state": {"method": "r²SCAN", "program": "dft", "energy_above_hull_meV_per_atom": 59, "magnetic_order": "antiferromagnetic", "kind_of_order_is_decided_in_this_method": false}, "notes_on_the_results": {"notes": ["By Löwdin's projections, Sb's p orbital along the axis of Vzz holds 0.59 electrons, and the two across it 0.60 each on average. These counts move charge from anions to cations, so they compare only between sites with like neighbours, and to about 0.03 electron. In our tests an imbalance of under 0.2 electron followed the gradient poorly.", "At Sr1, Sr2, Ga, O1 and O2, a coarser mesh of k-points may change the gradient by up to a quarter, or by 0.04 × 10²¹ V/m² where it is small.", "At Ga the asymmetry comes out as 0.00, and 69Ga's coupling and highest NQR line as 0.151 and 0.076 MHz. Only Vzz is given as a value, and it shows only that the gradient is near zero, since in a metal so small a one may be mostly the k-mesh's noise.", "The remaining notes are on the crystal's structure and ground state.", "The magnetic order is undecided, since the lowest states are too close to rank with confidence.", "The ground state's Fermi level lies about 0.2 eV below a gap of about 2.4 eV, with 2 holes between them for every 30 atoms. The crystal's carriers and moments are those of holes in its anions' p bands. A functional without exact exchange spreads such holes too far, and so can a hybrid on the same symmetric structure. A real crystal would probably trap them, on single anions or in bonds between two, and not be a magnetic metal."]}, "run_times": {"this_property": ["r²SCAN single point with electric field gradients, 2 runs (30 atoms, spin-polarised): 19 s (144 k-points) and 47 s (400 k-points) on 16 vCPUs (Intel Xeon).", "r²SCAN single point (30 atoms, 243 k-points, spin-polarised): 37 s on 16 vCPUs (Intel Xeon).", "Together these used 27 vCPU-minutes."]}}